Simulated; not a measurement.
{"formula": "Li3CeNp2S6", "space_group": "C2/m", "property": "band gap", "method": {"name": "HSE06, without phonons or spin–orbit coupling", "program": "dft", "known_error": "We have no test on such magnets, and in our tests on four magnetic dioxides of actinides HSE06 missed the measured gap by 0.3 eV on average."}, "notes": ["The least direct gap is taken within one spin.", "HSE06 with spin–orbit coupling isn't set up here for magnets.", "Spin–orbit coupling, which is left out, splits a partly filled f shell, and may change this gap markedly.", "Coordinates of k are in the reciprocal axes of the conventional cell.", "The remaining notes are on the crystal's structure and ground state.", "r²SCAN leaves the 4f electron of trivalent Ce at the Fermi level, which can make an insulator a metal. A partly filled 4f shell has several states in r²SCAN, and a calculation can end in one that is up to 0.1 eV per atom above the lowest.", "A partly filled 5f shell has several states in r²SCAN, and a calculation can end in one that is up to 0.1 eV per atom above the lowest, with another gap and another ranking of the magnetic orders.", "The ground state's moments on neptunium are the spins alone, without the orbital moments that spin–orbit coupling brings. The real moments on neptunium, and their order, may be quite different, or they may vanish.", "r²SCAN puts the filled 5f levels of neptunium too high and the empty ones too low, so the real gap may be much wider than r²SCAN's.", "r²SCAN can choose the wrong magnetic order, or give one to a crystal that really has none."], "caution": "Some of these results are doubtful; see the notes after them.", "values": {"band_gap_eV": 1.29, "gap_type": "indirect", "valence_top_at": "Γ", "conduction_bottom_at": "zone-boundary point k = (0, 1, 0)", "least_direct_gap_eV": 1.64, "least_direct_gap_at": "zone-boundary point k = (0, 1, 0)", "band_gap_with_spin_orbit_eV": null}, "structure": {"cell": {"a": 7.02, "b": 12.164, "c": 6.609, "beta": 110.68}, "sites": [["Li", "2a", 0, 0, 0], ["Li", "4g", 0, 0.3295, 0], ["Ce", "2d", 0, 0.5, 0.5], ["Np", "4h", 0, 0.1664, 0.5], ["S", "4i", 0.2469, 0, 0.7548], ["S", "8j", 0.2468, 0.1689, 0.2462]], "relaxed_in": "r²SCAN", "starting_structure": "a calculated one from the Alexandria database"}, "ground_state": {"method": "r²SCAN", "program": "dft", "energy_above_hull_meV_per_atom": 30, "band_gap_eV": 0.34, "magnetic_order": "ferromagnetic"}, "notes_on_the_results": {"notes": ["Both edges belong to the majority spin.", "HSE06's state is the lower of two that were found with the d or f orbitals filled differently, by 2 meV per atom."]}, "run_times": {"this_property": ["HSE06 single point with band energies, 2 runs (12 atoms, 30 k-points, bands at 4 k-points, spin-polarised): 4.6 to 9.8 min each on 16 vCPUs (Intel Xeon).", "PBEsol+U single point, 2 runs (12 atoms, 12 k-points, spin-polarised): 18 s to 2.9 min each on 4 vCPUs (Intel Xeon).", "PBEsol+U search for the lowest filling of the orbitals (12 atoms, 12 k-points, spin-polarised, light settings): 75 s on 4 vCPUs (Intel Xeon).", "Together these used 4.1 vCPU-hours."]}}